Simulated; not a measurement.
{"formula": "K2Mg2SbAs", "space_group": "P4mm", "property": "effective masses", "method": {"name": "r²SCAN+rVV10 without spin–orbit coupling or phonons, as the bare bands' conductivity masses, averaged over each edge's carriers at 300 K", "program": "The DFT code and BoltzTraP2 26.3.1", "known_error": "In our tests against HSE06 with spin–orbit coupling, r²SCAN's mean masses were 8% off for the electrons of 12 semiconductors and 13% off for the holes of nine, which were mostly too light."}, "notes": ["A carrier's mass is the harmonic mean over directions.", "The distance to the next band is the least at one k-point, among the states within 0.1 eV of the edge.", "Spin–orbit coupling on its heavy atoms can change the masses markedly.", "Spin–orbit coupling splits a degenerate valence top, and can make the holes' density-of-states mass lighter.", "The remaining notes are on the crystal's structure and ground state.", "The gap in r²SCAN+rVV10 is typically 20 to 30% too narrow, by our tests.", "With spin–orbit coupling a gap in r²SCAN+rVV10 is usually too narrow, so it needn't be nearer the real one than the gap without."], "structure": {"cell": {"a": 4.663, "c": 7.961}, "sites": [["K", "1a", 0, 0, 0], ["K", "1b", 0.5, 0.5, 0.2871], ["Mg", "2c", 0.5, 0, 0.6594], ["Sb", "1a", 0, 0, 0.4486], ["As", "1b", 0.5, 0.5, 0.8415]], "relaxed_in": "r²SCAN+rVV10", "starting_structure": "a calculated one from the Open Quantum Materials Database"}, "values": {"electron_mass_mₑ": 0.22, "electron_masses_by_direction_mₑ": {"in the ab plane": 0.22, "along c": 0.23}, "electron_density_of_states_mass_mₑ": 0.21, "effective_density_of_conduction_states_at_300_K_per_cm3": 2.5e+18, "conduction_bottom_at": "Γ", "distance_to_the_next_conduction_band_eV": 0.35, "hole_mass_mₑ": 0.65, "hole_masses_by_direction_mₑ": {"in the ab plane": 0.44, "along c": 31}, "hole_density_of_states_mass_mₑ": 3.4, "effective_density_of_valence_states_at_300_K_per_cm3": 1.5e+20, "valence_top_at": "Z", "distance_to_the_next_valence_band_eV": 0.0}, "ground_state": {"method": "r²SCAN+rVV10", "program": "dft", "energy_above_hull_meV_per_atom": 15, "magnetic_order": "none"}, "notes_on_the_results": {"notes": ["Two bands meet at the valence top, to within 5 meV."]}, "run_times": {"this_property": ["r²SCAN+rVV10 single point with band energies, 3 runs (6 atoms, 75 k-points): from 5 s (bands at 1 k-point) to 16 s (bands at 147 k-points) on 4 vCPUs, summing to 32 s.", "r²SCAN+rVV10 single point with band energies, 4 runs (6 atoms, 75 k-points): from 7 s (bands at 245 k-points) to 10 s (bands at 248 k-points) on 16 vCPUs (Intel Xeon), summing to 35 s.", "BoltzTraP2, band interpolation and Boltzmann transport (6 atoms, 4 bands, 652 irreducible k-points): 14 s on 4 vCPUs (AMD EPYC).", "Together these used 12 vCPU-minutes."]}}